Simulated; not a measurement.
{"series": "Scattering at V3Si(100), ending in Si and V, with adsorbed oxygen", "what_changes": "its amount", "about": "These values are gathered from the members' own records, and the series may have further members that aren't given here. A pair of members is compared in the methods that have both. The methods disagree on it if two put it in opposite orders, each by more than any stated margin, and it's otherwise too close to tell if one is within that margin. Signs are counted likewise. A percentage is null where the mean size is within the margin. Agreement between methods doesn't show that they're right.", "quantities": [{"quantity": "drift_lost", "methods_and_checks": ["Plane-wave PAW DFT in the DFT code gave the probabilities with which the face reflects each Bloch state at the Fermi level of a half-infinite crystal into each other one. Boltzmann's equation then gave what that costs a current along the face, with the crystal's own band velocities and one mean free path for all states. Nothing is fitted. Structures were relaxed in r²SCAN (with rVV10 under a sheet), in cells about 1 nm wide, but for steps and ordered layers. A learned potential first relaxed any defects and roughness, and annealed or melted any cover that was laid at random, which may have ordered. All methods share those structures. Faces and their endings were chosen by their geometry, and not by their energies. drift_lost is 0 for a face that keeps every electron's velocity along it, and 1 for a diffuse one, and it passes 1 where electrons are turned back. One minus it is the specularity that gives a thick film the same resistivity under Fuchs' boundary condition on this crystal's own Fermi surface. That isn't the one that the free-electron formula would fit, nor the share that keeps its wavevector. The added resistivity times the thickness is for one such face on a film that is much thicker than the mean free path, and doesn't depend on that path. Both are means over the current's directions in the face, unless one is named. A point defect's cross-section is the rise in drift_lost over the flat bare face's, times the area for each defect. The atoms are frozen. Left out are roughness on scales beyond the cell, any conduction by surface states or by a covering layer itself, collisions while an electron lingers at the face, and a thin film's own quantised bands. This method missed its lab check. The main method differed from 14 measured rises in resistivity of thin single-crystal films, of 6 elemental metals, by a factor of 1.8 on average (all too low), with a guessed roughness or cover and the other face diffuse. In the one magnet it was over fourfold too low. It differed from 12 measured effects of covering or roughening a face by a factor of 2.0 on average, and on differences between one metal's covers did hardly better than predicting none. Nearly all of those measurements are from one laboratory. No compound has a firm check. Earlier calculations of scattering at faces missed too. For adsorbates in eight small cells, a cutoff of 570 eV, a thicker slab and a denser self-consistent mesh each moved drift_lost by at most 1.5%, four times the summed k-points by at most 3% (but one bare face's by 7%), and a deeper and finer relaxation by at most 6%. Cells 1.5 times as wide moved it by at most 3% for four rough faces and by +13% for an oxidised one, and raised four lone adsorbates' cross-sections by 0 to 23%. A smearing of 0.2 eV can itself change a face's reflections. Quantum wave packets, in tight-binding models fitted to DFT, were run on wide unrelaxed films 4 to 10 nm thick, with a lifetime of 15 fs. Their rise over the bulk's resistivity was the following multiple of this model's for the same finite film: 1.07 to 1.4 for rough Cu(111) and Cu(100), 1.4 to 1.6 for rough Rh(111), 1.6 to 2.4 for rough Mo(100), 0.8 to 0.9 for flat Cu(111), 1.2 to 1.3 for flat Rh(111), and 1.6 to 1.9 for flat Mo(100). On flat Cu(100) they gave a rise of 2 to 4%, where this model gives under 0.5%."]}]}